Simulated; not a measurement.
{"formula": "KTiVCl6", "space_group": "C2/c", "property": "orbital make-up of the electronic states", "method": {"name": "r²SCAN+U+rVV10 (U = 1.4 eV on Ti and 1 eV on V), with Löwdin's projections of the states", "program": "our DFT code", "known_error": "In our tests on eleven compounds of Cr to Ni, VASP's U, which acts on other orbitals than our DFT code's, gave the d states 1 to 9 points more of the valence edge, in one made the lowest empty state another band's, and moved the d states' centre up by up to 0.4 eV and the anion's p down by up to 0.6 in the five where those were compared, while another choice of orbitals often changes a share by 10 to 60% of itself."}, "notes": ["Our DFT code projects the states on free atoms' orbitals, made orthogonal by Löwdin's method, and our own script averages over energy, so counts and shares are approximate.", "A shell's centre is the mean energy of the middle 80% of its filled states, over all its element's atoms, and its marks are the means around their 10% and 90% points. Its count includes its share of the bonds, so a formally empty shell has one too.", "Energies are from the valence-band top, and states are counted down to −17 eV. A shell may have gaps between its marks, so its centre is a mean and needn't be a level. Weight in a distant band can pull a mark far out, and the centre too.", "The U lowers the filled states of the shell that it acts on and raises the empty ones, so these figures depend on its size.", "The shares of the highest filled and the lowest empty state are means over any states that are degenerate with them. Those within 0.3 eV can differ, since a flatter band nearby can outweigh that state.", "The rest of the states lies in shells that aren't named, such as most elements' outer s, or in no orbital, as between the atoms. Most metals' empty p shells aren't projected on, so their neighbours' counts and shares take in part of that weight.", "The remaining notes are on the crystal's structure and ground state.", "The crystal's structure is within 0.1 Å of space group P-31c.", "In our tests on five chlorides and bromides, the gap in r²SCAN with a U was up to 1.5 eV too narrow.", "r²SCAN+U+rVV10 can choose the wrong magnetic order, or give one to a crystal that really has none.", "With a U, an order of the d orbitals can distort a crystal far more than it really does."], "caution": "The crystal's structure or ground state is in some doubt; see the notes after the results.", "values": {"filled_shells": {"K 3p": {"electrons_per_atom": 6.0, "centre_eV": -13.24, "lower_mark_eV": -13.3, "upper_mark_eV": -13.2}, "Ti 3d": {"electrons_per_atom": 2.4, "centre_eV": -3.02, "lower_mark_eV": null, "upper_mark_eV": -0.6}, "V 3d": {"electrons_per_atom": 3.6, "centre_eV": -0.85, "lower_mark_eV": -4.4, "upper_mark_eV": 0.0}, "Cl 3p": {"electrons_per_atom": 5.5, "centre_eV": -3.67, "lower_mark_eV": -4.9, "upper_mark_eV": -2.6}}, "shares_within_0.3_eV_of_the_valence_band_top_percent": {"V 3d": 86, "Cl 3p": 11, "Ti 3d": 2, "the rest": 1}, "shares_within_0.3_eV_of_the_conduction_band_bottom_percent": {"Ti 3d": 86, "Cl 3p": 10, "V 3d": 1, "the rest": 2}, "shares_of_the_highest_filled_state_percent": {"V 3d": 82, "Cl 3p": 14, "Ti 3d": 3, "the rest": 1}, "shares_of_the_lowest_empty_state_percent": {"Ti 3d": 85, "Cl 3p": 11, "V 3d": 1, "the rest": 3}}, "structure": {"cell": {"a": 6.388, "b": 11.07, "c": 13.529, "beta": 90.05}, "sites": [["K", "4a", 0, 0, 0], ["Ti", "4e", 0, 0.3337, 0.25], ["V", "4e", 0, 0.6687, 0.25], ["Cl", "8f", 0.1333, 0.4982, 0.3527], ["Cl", "8f", 0.1778, 0.1856, 0.3526], ["Cl", "8f", 0.1872, 0.1823, 0.8544]], "relaxed_in": "r²SCAN+U+rVV10 (U = 1.4 eV on Ti and 1 eV on V)", "starting_structure": "a calculated one from the Alexandria database"}, "ground_state": {"method": "r²SCAN+U+rVV10", "program": "our DFT code", "energy_above_hull_meV_per_atom": 10, "magnetic_order": "antiferromagnetic"}, "notes_on_the_results": {"notes": ["Part of Ti 3d lies far down, among the s bands, which pull its lower mark down to −7.7 eV, so that isn't given as a value.", "The highest energy at which K 3p holds most of the states is −13.18 eV, and the next band begins 7.70 eV above that.", "The remaining notes are on the crystal's structure and ground state.", "The crystal's relaxation began in space group P-31c with 18 atoms in the primitive cell, and didn't keep that symmetry.", "The electrons with a U may settle in several states, and this is the lowest that a search found in this cell."]}, "run_times": {"this_property": ["Our DFT code, r²SCAN+U+rVV10 single point with density of states (36 atoms, 36 k-points, 180-point k-mesh for the density of states, spin-polarised): 7.5 min on 16 vCPUs (Intel Xeon)."]}}